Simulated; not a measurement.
{"formula": "MnFeZn2", "space_group": "Cmmm", "property": "magnetocrystalline anisotropy and orbital moments", "method": {"name": "r²SCAN with spin–orbit coupling, in the projected form, by second variation, summed by tetrahedra", "program": "dft", "known_error": "On 20 ferromagnetic metals in our tests, given their measured structures and orders, it had the measured easy direction for 16 and the anisotropy constant within a factor of two for 10, but another order can reverse its sign. r²SCAN has no unique form for spins that can tilt. On 60 random magnets with small cells, in the DFT code but with smearing, older PAW data and coarser k-meshes, the spin–orbit part in its multicollinear form, which we trust less, differed from the projected form's by a median of 21%, and had the other sign for 6. In the projected form, second variation came within 10% of self-consistent runs for 56 of the 58 of those that had both."}, "notes": ["The anisotropy field is 2K/M, the magnetic hardness is √(K/μ₀M²), and the bound on the energy product is for a coercivity as large as that field.", "The anisotropy is for 0 K, and includes the dipolar energy. We haven't tested the orbital moments against measurements.", "The remaining notes are on the crystal's structure and ground state.", "r²SCAN puts the magnetic metals Cr, Fe and Co too low in energy beside many of their compounds, so one that has been made can seem unstable, most of all where that element is among its competing phases.", "r²SCAN can give a metal moments that are too large, or that the real one lacks, and can choose the wrong order."], "values": {"anisotropy_constant_MJ_per_m3": 0.98, "anisotropy_energy_meV_per_magnetic_atom": 0.16, "easy_axis": "b", "hard_axis": "a", "direction_is_clear_of_the_k_point_error": true, "anisotropy_field_T": 1.9, "magnetic_hardness_parameter": 0.86, "bound_on_the_energy_product_kJ_per_m3": 329, "spin_magnetisation_T": 1.29, "orbital_moments_μB": {"spins along b": {"Mn": 0.011, "Fe": 0.049, "Zn": -0.002}, "spins along c": {"Mn": 0.01, "Fe": 0.054, "Zn": -0.003}}}, "structure": {"cell": {"a": 5.242, "b": 7.551, "c": 2.643}, "sites": [["Mn", "2a", 0, 0, 0], ["Fe", "2b", 0.5, 0, 0], ["Zn", "4f", 0.25, 0.25, 0.5]], "relaxed_in": "r²SCAN", "starting_structure": "a calculated one from the Alexandria database"}, "ground_state": {"method": "r²SCAN", "program": "dft", "energy_above_hull_meV_per_atom": 37, "magnetic_order": "ferromagnetic"}, "notes_on_the_results": {"notes": ["Spin–orbit coupling is added to the collinear state by second variation. In r²SCAN the spin moments within atomic spheres are Mn 3.44, Fe 2.66, Zn −0.10 μB. The magnetic atoms are taken to be those of Mn and Fe.", "The easiest direction is b. Spins along c cost 0.160 meV per magnetic atom more, and along a, the hardest, 0.246. The barrier between the first two is K = 0.98 MJ/m³, to within about 0.03 from the k-points and how they are summed.", "In meV per magnetic atom, the energy along c less that along b is made of +0.227 from spin–orbit coupling in second variation with smearing, +0.002 from removing the smearing and −0.069 from the dipolar fields between the atoms (without a sample's shape). Half the change in each element's spin–orbit energy is Mn +0.037, Fe +0.152, Zn +0.034. That splits what two elements cause together equally between them, and would add up to the first part if second order were exact.", "Orbital moments are means over a site's atoms, projected on orthogonalised (Löwdin) atomic orbitals, in second variation, and positive where parallel to the atom's spin.", "The dipolar part is summed over the spin density of the run without spin–orbit coupling. It leaves out each atom's field on itself, taking an atom to be all the points that lie nearest to it. With touching spheres as the atoms, it would be −0.068 meV per magnetic atom, in place of −0.069.", "In its projected form, r²SCAN sees the spin density only along the direction that is being tested, so a tilt of the spins away from that direction has no exchange field.", "The finest k-mesh has 5,488 points. The directions' energies are summed on it by tetrahedra, which have no smearing but converge more slowly with the k-mesh. The density, the spin and orbital moments and the elements' shares have a Gaussian smearing of 0.1 eV. The PAW data and the cutoff, of 561 eV, are the defaults of the DFT code."]}, "run_times": {"this_property": ["r²SCAN single point (4 atoms, 686 k-points, spin-polarised): 15 s on 4 vCPUs (Intel Xeon).", "NumPy and SciPy, dipolar sum over the spin density: 1 s on 4 vCPUs (Intel Xeon).", "r²SCAN single point with force-theorem magnetic anisotropy, continued from the converged state (4 atoms, 686 k-points, 5,488-point k-mesh for the non-self-consistent bands, spin-polarised): 2.0 min on 4 vCPUs (Intel Xeon).", "Together these used 9.1 vCPU-minutes."]}}